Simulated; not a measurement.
{"formula": "Co", "space_group": "P6_3/mmc", "property": "relaxed structure and ground state", "method": {"name": "r²SCANh", "program": "dft", "in_general": "The crystal is relaxed with density functional theory in a plane-wave PAW code, using r²SCANh, a hybrid of r²SCAN with a tenth of exact exchange, with spin. DFT starts from a learned potential's guess (PET-MAD or PET-OMat) where that lies near the starting structure, and from the starting structure too where the guess goes far. A few collinear magnetic orders are tried wherever a moment survives, and the relaxation keeps the starting symmetry unless such an order lowers it. All this is at 0 K, for perfectly ordered crystals, without zero-point energy, spin–orbit coupling, a Hubbard U or long-range dispersion forces. Here r²SCAN relaxes each crystal first and searches its magnetic orders. r²SCANh then relaxes it again on a coarser k-mesh, and its energy is corrected to the usual mesh by the change that r²SCAN shows between the two. That leaves an error of about 2 meV per atom in an insulator, and up to 20 in a metal. Where both functionals give a crystal no moments and a gap of over 0.15 eV, and r²SCAN shows that the coarser mesh displaces its structure, that is corrected in the same way.", "caveats": ["In a magnetic alloy or element, r²SCANh has several states of the d orbitals, and one of lower symmetry may lie below this one. In our tests in HSE06 one did in four of eight such metals, by 0.04 to 0.21 eV per atom. Opposed spins can themselves lower the symmetry and reach such a state, so the difference between the two orders may be off by as much.", "The hcp Co that was compared keeps the crystal's symmetry. In our tests in HSE06, a state of its d orbitals with lower symmetry lay up to 0.11 eV per atom below that, though still above fcc Co."]}, "notes": ["In a magnetic alloy or element, r²SCANh has several states of the d orbitals, and one of lower symmetry may lie below this one. In our tests in HSE06 one did in four of eight such metals, by 0.04 to 0.21 eV per atom. Opposed spins can themselves lower the symmetry and reach such a state, so the difference between the two orders may be off by as much.", "r²SCANh began from r²SCAN's result, and ran on a coarser k-mesh. Its energy is corrected to the usual mesh by the change that r²SCAN shows between the two, which in a metal leaves it uncertain by 5 to 20 meV per atom.", "The hcp Co that was compared keeps the crystal's symmetry. In our tests in HSE06, a state of its d orbitals with lower symmetry lay up to 0.11 eV per atom below that, though still above fcc Co."], "structure": {"cell": {"a": 2.463, "c": 4.045}, "sites": [["Co", "2c", "1/3", "2/3", 0.25]], "relaxed_in": "r²SCANh", "starting_structure": "a measured one from the Crystallography Open Database", "before_relaxation": {"space_group": "P6_3/mmc", "cell": {"a": 2.507, "c": 4.07}, "sites": [["Co", "2c", "1/3", "2/3", 0.25]]}}, "values": {"volume_Å3_per_atom": 10.62, "density_g_per_cm3": 9.21, "formation_energy_eV_per_atom": 0.14, "band_gap_eV": 0.0, "magnetic_order": "ferromagnetic", "net_spin_moment_μB_per_formula_unit": 1.83, "largest_atomic_spin_moment_μB": 2.01}, "measured": ["Measured at an unlisted temperature: a = 2.507 Å and c = 4.070 Å (Taylor and Floyd, Acta Crystallographica, 1950; COD 9010967). The relaxed volume is 4.1% smaller."], "notes_on_the_results": {"notes": ["Relaxed Co: space group P6_3/mmc, 2 atoms in the primitive cell, 10.62 Å³ per atom, 9.21 g/cm³", "Neighbours: Co has 12 Co (6 at 2.46 and 6 at 2.47 Å) [anticuboctahedron].", "Formation energy: 0.140 eV per atom, from ferromagnetic fcc Co (space group Fm-3m; r²SCANh puts this form 136 meV per atom lower than hcp Co).", "Magnetism: ferromagnetic, with a net moment of 1.83 μB per formula unit (μ₀M = 2.008 T). The moments within atomic spheres, whose radii are about 0.4 of each atom's shortest bond and so grow with it, are Co 2.01 μB. r²SCAN searched the magnetic orders from nine collinear starts, and its best with opposed spins was then relaxed in r²SCANh too. In r²SCANh that lies 128 meV per Co above parallel spins, give or take 20 on these k-meshes. In r²SCAN itself, the best order with opposed spins lies 141 meV per Co above parallel spins.", "r²SCAN had relaxed the crystal to 10.62 Å³ per atom.", "Band gap (r²SCANh): none, so it is a metal."]}, "run_times": {"this_calculation": ["r²SCAN single point, 14 runs: from 3 s (2 atoms, 486 k-points, spin-polarised) to 18 s (2 atoms, 12,393 k-points, spin-polarised) on 4 vCPUs (Intel Xeon), summing to 88 s.", "r²SCAN single point, 4 runs (spin-polarised): from 5 s (4 atoms, 5,832 k-points) to 18 s (8 atoms, 1,100 k-points, light settings) on 16 vCPUs, summing to 40 s.", "r²SCAN relaxation, 2 runs (spin-polarised): 8 s (2 atoms, 5,200 k-points, 6 steps) and 10 s (4 atoms, 1,125 k-points, 7 steps) on 4 vCPUs (Intel Xeon).", "r²SCAN relaxation, 2 runs (spin-polarised, 6 steps): 11 s (4 atoms, 5,832 k-points) and 22 s (2 atoms, 12,393 k-points) on 16 vCPUs.", "r²SCANh single point, 4 runs (spin-polarised): from 84 s (2 atoms, 2,560 k-points) to 6.5 min (4 atoms, 1,280 k-points) on 16 vCPUs, summing to 11 min.", "r²SCANh relaxation, 2 runs (spin-polarised): 9.2 min (2 atoms, 2,560 k-points, 6 steps) and 16 min (4 atoms, 1,280 k-points, 5 steps) on 16 vCPUs.", "Together these used 10 vCPU-hours."]}}